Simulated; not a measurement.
{"formula": "Pb5S2I6", "space_group": "C2/m", "property": "the band gap in LAK, TASK, mTASK or HLE17, semilocal stand-ins for a hybrid", "method": {"name": "a meta-GGA made for gaps, starting from the crystal as relaxed in r²SCAN+rVV10", "program": "VASP 6.6.1", "settings": {"functional": "TASK"}, "run_in": "TASK", "in_general": "Each meta-GGA is self-consistent on the ground state's structure and magnetic order, without spin–orbit coupling. Against measured gaps, our mean signed errors for s–p semiconductors and for insulators over 4.5 eV were: TASK +0.1 and −0.5 eV, mTASK +0.4 and +0.5, LAK −0.2 and −2.4, HLE17 −0.3 and −1.7, and r²SCAN −0.6 and −2.5. All were low for oxides with empty d shells, and TASK averaged −0.7 in oxides and fluorides. VASP gives the levels, and our own scripts find the band edges. Any check in GPAW calls Libxc through a wrapper of our own for LAK and HLE17, and makes some of its PAW files afresh.", "caveats": ["With Tl, Pb or Bi, TASK's gaps lay 0.9 eV over the measured ones on average in our 15 tests, partly for want of spin–orbit coupling."]}, "notes": ["With Tl, Pb or Bi, TASK's gaps lay 0.9 eV over the measured ones on average in our 15 tests, partly for want of spin–orbit coupling."], "structure": {"cell": {"a": 14.4, "b": 4.451, "c": 14.642, "beta": 98.04}, "sites": [["Pb", "2a", 0, 0, 0], ["Pb", "4i", 0.127, 0, 0.4637], ["Pb", "4i", 0.216, 0, 0.7606], ["S", "4i", 0.281, 0, 0.5951], ["I", "4i", 0.1193, 0, 0.2036], ["I", "4i", 0.3633, 0, 0.0645], ["I", "4i", 0.4268, 0, 0.3557]], "relaxed_in": "r²SCAN+rVV10", "starting_structure": "a measured one from the Crystallography Open Database"}, "values": {"band_gap_in_TASK_in_eV": 2.84, "excess_of_the_least_direct_gap_over_the_band_gap_in_TASK_in_eV": 0}, "notes_on_the_results": {"notes": ["Band gap in TASK, by VASP, on the structure that r²SCAN+rVV10 gave: 2.84 eV, direct, at the zone-boundary point k = (1, 0, 0). Here k is in the reciprocal axes of the conventional cell.", "Band gap in r²SCAN+rVV10 itself, by our DFT code in the ground state: 2.09 eV, direct, at the zone-boundary point k = (1, 0, 0)."]}, "run_times": {"this_calculation": ["VASP, TASK ground state and band-edge search (13 atoms, 24 k-points): 18 min on 16 vCPUs (Intel Xeon)."]}}